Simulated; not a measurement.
{"formula": "Li4GaOsO6", "space_group": "C2", "property": "electric field gradients and quadrupole couplings", "method": {"name": "r²SCAN", "program": "dft", "known_error": "These runs use the DFT code's usual PAW data, as the ground state did."}, "notes": ["The gradients are for atoms at rest. Vzz is the tensor's principal value of largest size. A coupling is the size of eQVzz/h, for the isotope's tabulated quadrupole moment Q (Stone, IAEA, INDC(NDS)-0833, 2021). A site's number counts its element's sites in the structure's order.", "Spin–orbit coupling is left out, which can move the gradients at and beside Os. In our tests it moved some heavy elements' by next to nothing, and Bi's in Bi₂Se₃ by over half.", "We haven't compared a gradient at Os with measurement, so the known error doesn't cover it.", "The gradients are those of the magnetic state, whose order, uneven filling of the orbitals or slight distortion can give a site a gradient or an asymmetry that the structure's symmetry forbids. Where it makes a site's atoms differ, the largest is given. An NQR line leaves out the hyperfine field of that order, which would split it.", "The gradient at Os depends on how its open d shell is filled, which spin–orbit coupling, left out here, can change. In our tests on four salts of Fe with nearly degenerate d orbitals, the splittings were mostly 1.6 to 3 times too large.", "The remaining notes are on the crystal's structure and ground state.", "With spin–orbit coupling a gap in r²SCAN is usually too narrow, so it needn't be nearer the real one than the gap without.", "The magnetic orders were compared without spin–orbit coupling, which is strong on Os, and can change which is lowest.", "r²SCAN can choose the wrong magnetic order, or give one to a crystal that really has none."], "caution": "Some of these results are doubtful; see the notes after them.", "values": {"sites": {"Li1": {"Vzz_1e21_V_per_m2": 0.07, "asymmetry": 0.58, "isotope": "7Li", "quadrupole_coupling_size_MHz": 0.068, "highest_NQR_line_MHz": 0.036}, "Li2": {"Vzz_1e21_V_per_m2": 0.04, "asymmetry": 0.36, "isotope": "7Li", "quadrupole_coupling_size_MHz": 0.039, "highest_NQR_line_MHz": 0.02}, "Li3": {"Vzz_1e21_V_per_m2": -0.091, "asymmetry": 0.27, "isotope": "7Li", "quadrupole_coupling_size_MHz": 0.088, "highest_NQR_line_MHz": 0.045}, "Li4": {"Vzz_1e21_V_per_m2": -0.016, "asymmetry": 0.91, "isotope": "7Li", "quadrupole_coupling_size_MHz": 0.015, "highest_NQR_line_MHz": 0.009}, "Ga": {"Vzz_1e21_V_per_m2": 0.8, "asymmetry": 0.33, "isotope": "69Ga", "quadrupole_coupling_size_MHz": 3.29, "highest_NQR_line_MHz": 1.68}, "Os": {"Vzz_1e21_V_per_m2": 3.84, "asymmetry": 0.74, "Vzz_axis": "at 49° to its shortest bond (to O)", "isotope": "189Os", "quadrupole_coupling_size_MHz": 79.8, "highest_NQR_line_MHz": 43.3}, "O1": {"Vzz_1e21_V_per_m2": -5.03, "asymmetry": 0.99, "isotope": "17O", "quadrupole_coupling_size_MHz": 3.11, "highest_NQR_line_MHz": 0.825}, "O2": {"Vzz_1e21_V_per_m2": 4.93, "asymmetry": 0.94, "isotope": "17O", "quadrupole_coupling_size_MHz": 3.05, "highest_NQR_line_MHz": 0.814}, "O3": {"Vzz_1e21_V_per_m2": 5.15, "asymmetry": 0.89, "isotope": "17O", "quadrupole_coupling_size_MHz": 3.19, "highest_NQR_line_MHz": 0.859}}}, "structure": {"cell": {"a": 5.098, "b": 8.804, "c": 5.08, "beta": 109.82}, "sites": [["Li", "2a", 0, 0, 0], ["Li", "2a", 0, 0.3196, 0], ["Li", "2a", 0, 0.6618, 0], ["Li", "2b", 0, 0.16, 0.5], ["Ga", "2b", 0, 0.8272, 0.5], ["Os", "2b", 0, 0.493, 0.5], ["O", "4c", 0.2247, 0.6589, 0.7325], ["O", "4c", 0.2441, 0.4848, 0.2718], ["O", "4c", 0.2487, 0.8374, 0.2701]], "relaxed_in": "r²SCAN", "starting_structure": "a calculated one from the Open Quantum Materials Database"}, "ground_state": {"method": "r²SCAN", "program": "dft", "energy_above_hull_meV_per_atom": 11, "magnetic_order": "antiferromagnetic"}, "notes_on_the_results": {"notes": ["By Löwdin's projections in the DFT code, Os's d orbitals hold 5.75 electrons, and dxy + dx²−y² − (dxz + dyz)/2 − dz² is −0.02, with z along the axis of Vzz. These counts move charge from anions to cations, so they compare only between sites with like neighbours, and to about 0.03 electron. A positive imbalance makes Vzz more positive, but uneven p orbitals, which aren't counted, often outweigh it.", "Where the asymmetry is near 1, Vzz's sign and axis say little.", "The remaining notes are on the crystal's structure and ground state.", "A non-collinear magnetic order, of which none was calculated, is likely to be lower.", "Without a U, the gap in r²SCAN of a compound with moments on an open d shell can be several times too narrow."]}, "run_times": {"this_property": ["r²SCAN single point with electric field gradients (24 atoms, 192 k-points, spin-polarised): 22 s on 16 vCPUs (AMD EPYC).", "r²SCAN single point (24 atoms, 192 k-points, spin-polarised): 25 s on 16 vCPUs (AMD EPYC).", "Together these used 13 vCPU-minutes."]}}